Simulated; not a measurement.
{"formula": "GaAlSbAs", "space_group": "R3m", "property": "surface energy and work function", "of": {"face": "(1 1 -2 0)", "termination": "GaAlSbAs, with GaAlSbAs at 2.09 Å beneath it as cut"}, "method": {"name": "r²SCAN+rVV10 on a slab", "program": "dft", "known_error": "In our r²SCAN tests, work functions were 0.2 eV too low on average and up to 0.7 (37 faces of 16 crystals), and five elements' mean surface energies within 21% of measurement; compounds' are untested."}, "notes": ["The surface stress is rough: in our test on one face of a metal, it went from 0.8 to 1.9 N/m with the mesh and the thickness.", "The cut breaks 4.0 Al–Sb (2.60 Å) and 4.0 Ga–As (2.53 Å) bonds per nm², for the two new faces together.", "The slab is bare and stoichiometric. A learned potential (PET-OMat) chose its cut and starting positions, from which r²SCAN+rVV10 relaxed it. A reconstruction may have been missed, and no other thickness was tried.", "The values leave out spin–orbit coupling."], "caution": "Some of these results are doubtful; see the notes after them.", "structure": {"cell": {"a": 4.178, "c": 20.489}, "sites": [["Ga", "3a", 0, 0, 0], ["Al", "3a", 0, 0, 0.4901], ["Sb", "3a", 0, 0, 0.8712], ["As", "3a", 0, 0, 0.3704]], "relaxed_in": "r²SCAN+rVV10", "starting_structure": "a calculated one from the Alexandria database", "slab": {"atoms": 28, "thickness_A": 14.6, "surface_cell": {"a": 7.24, "b": 7.24, "gamma": 109.5}}}, "values": {"surface_energy_J_per_m2": 0.7, "work_function_eV": null, "tensile_surface_stress_averaged_over_directions_N_per_m": 0.8, "outer_atoms_move_out_from_slab_middle_A": {"Sb": 0.46, "Al": -0.4, "As": -0.01, "Ga": -0.61}}, "ground_state": {"method": "r²SCAN+rVV10", "program": "dft", "energy_above_hull_meV_per_atom": 104, "magnetic_order": "none"}, "notes_on_the_results": {"notes": ["The crystal has next to no gap, but the slab has one of 0.74 eV, and its Fermi level is taken at the middle of that. So its levels are unreliable, and aren't given as values.", "The remaining notes are on the crystal's structure and ground state.", "The ground state's bands, in r²SCAN+rVV10, touch or overlap only slightly, and that functional can close a real gap."]}, "run_times": {"this_property": ["The learned potential PET-OMat, first guess at the structure, which DFT may not use (4 atoms): 11 s on 4 vCPUs (AMD EPYC).", "The learned potential PET-OMat, screening and relaxations of candidate slabs, 3 runs (at most 112 atoms): from 37 s (1 face) to 4.2 min (12 faces) on 16 vCPUs (AMD EPYC), summing to 6.0 min.", "r²SCAN+rVV10 relaxation in a fixed cell, 3 runs (cell with vacuum): from 11 s (8 atoms, 81 k-points, 5 steps) to 58 s (32 atoms, 25 k-points, 5 steps) on 16 vCPUs (AMD EPYC), summing to 1.9 min.", "r²SCAN+rVV10 single point, 3 runs: from 37 s (8 atoms, 1,064 k-points) to 94 s (32 atoms, 56 k-points, cell with vacuum) on 16 vCPUs (AMD EPYC), summing to 3.7 min.", "r²SCAN+rVV10 single point, 3 runs: from 19 s (8 atoms, 169 k-points, cell with vacuum) to 51 s (4 atoms, 2,048 k-points) on 4 vCPUs (AMD EPYC), summing to 1.9 min.", "r²SCAN+rVV10 single point with band energies, 2 runs (bands at 20 k-points, cell with vacuum): 92 s (32 atoms, 56 k-points) and 1.7 min (28 atoms, 64 k-points) on 16 vCPUs (AMD EPYC).", "Together these used 4.1 vCPU-hours.", "These runs were for 3 cuts of its faces together."]}}